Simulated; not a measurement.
{"molecule": "SnMe(OMe)2", "what": "The cross section and rate for the ionisation of dimethoxo(methyl)tin by electrons, with its polarisability, in the gas", "formula": "C3H9O2Sn", "ligands": {"Me": "methyl", "OMe": "methoxo"}, "about": "Each species is calculated as one molecule in vacuum, in its lowest form found. Molecules are chosen to fill series, and some have never been made.", "series": ["The ions of MMe(OMe)2, in the gas", "The ions of Sn(OMe)2X, in the gas", "The ions of SnMeX2, in the gas", "The ions of SnMeₙ(OMe)2, in the gas", "The ions of SnMe₃₋ₙ(OMe)ₙ, in the gas", "The ions of SnMe(OMe)ₙ, in the gas"], "method": {"structure": "The lowest form found of the neutral, a doublet, from starts that the learned potential OrbMol-v2 proposed. It was relaxed in ωB97X-D3(BJ), in PySCF.", "cross_section": "The binary-encounter-Bethe (BEB) model of Kim and Rudd (Phys. Rev. A 50, 3954), a formula with no fitted constant, on the binding and kinetic energies of Hartree–Fock orbitals from PySCF 2.15.1. Those are in def2-TZVP. The level with the largest share (94%) of the orbital that ωB97X-D3(BJ)'s ion lacks is moved to ωB97M-V's vertical ionisation energy, as is any that lies above that, and the others keep Hartree–Fock's energies, which are often too deep. The rates depend strongly on those levels, so they're rougher than the peak. It's the total over all the ions that a collision gives, but leaves out excitation followed by autoionisation. Orbitals of like energies are listed together. Atoms beyond Ne have that basis uncontracted, and SBKJC core potentials, after Huo and Kim (Chem. Phys. Lett. 319, 576). Ionisation from those cores is left out.", "on_G₀W₀'s_levels": "The same sum, on ωB97X-D3(BJ)'s orbitals in that basis, with their binding energies from PySCF's G₀W₀ (density-fitted, by analytic continuation), and with no level moved. Each estimates a band of the photoelectron spectrum, without spin–orbit coupling, though beyond about 20 eV a real band often breaks up into satellites. Levels that DFT puts deeper than 40 eV only keep DFT's energies, and are marked so. A level's make-up is Löwdin's, in the free atoms' orbitals. Each spin has levels of its own, which only roughly stand for the ion's multiplets.", "dipole_and_polarisability": "ωB97M-V without its VV10 term, in PySCF, with all electrons in x2c-TZVPPall and diffuse functions. The polarisability is the electronic part alone, from the dipole in small static fields."}, "checks_against_measurements": ["On 13 measured peak cross sections of main-group molecules (etchants, CO2 and halides of Si, Ga, Ge and Sn), BEB on Hartree–Fock's levels is off by a mean of 1.54 Å² (20.6%), and it misses the limits that were set beforehand (20% in values, 50% in their differences, and 85% of those with the right sign). Its mean signed error is -9.8%, and its largest is 3.71 Å². Its differences between related molecules are 38% off, and 10 of the 11 that are clearly not zero have the right sign. On those 13, BEB on G₀W₀'s levels is off by 22.7%, and misses the limits too. On 7 more (alcohols, oxides of nitrogen and C2H2), which are too few to judge, the two are off by 12.5% and 20.6%, or 16.1% and 19.5% with a rough value for SiMe4.", "The rates, and the cross sections away from the peak, aren't checked.", "On 240 measured photoelectron bands up to 20 eV, of 50 small closed-shell molecules with no metal (matched in order), G₀W₀ is off by a mean of 0.24 eV (1.6%) and at most 1.0 eV, which passes the limit of 3% that was set beforehand. On 58 measured first bands of closed shells, many with heavy atoms, G₀W₀ is off by a mean of 0.15 eV (1.3%) and at most 0.5 eV, which passes the limit of 3% that was set beforehand. Radicals' aren't checked.", "On 16 measured polarisabilities (of hydrides, halides, three metallocenes and OsO4), ωB97M-V is off by a mean of 0.31 Å³ (3.6%), which passes the limit of 6% that was set beforehand, as do its trends. It had no case like this one, so this counts as unchecked."], "vertical_ionisation_energy_eV": {"ωB97M-V": 7.98, "PBE0-D3(BJ)": 7.85, "r²SCAN-D4": 7.75, "B2GP-PLYP-D3(BJ)": 7.81, "CCSD(T)": 7.86}, "Hartree–Fock_orbitals_[binding_eV,kinetic_eV,electrons]": [[9.1, 26.6, 1, "moved to the ionisation energy"], [11.1, 41.6, 1], [11.4, 51.6, 3], [11.9, 46.5, 2], [11.9, 49.5, 1], [12.3, 38.9, 1], [13.0, 40.5, 1], [13.8, 36.7, 1], [15.2, 31.9, 2], [15.4, 25.8, 2], [15.9, 38.3, 4], [16.2, 34.9, 3], [16.6, 34.7, 3], [17.9, 34.6, 1], [18.4, 33.4, 1], [24.3, 41.2, 4], [25.6, 32.1, 2], [35.3, 69.0, 4], [306.2, 436.0, 6], [558.5, 794.5, 4]], "BEB_cross_section_Å²": {"8 eV": 0.00262, "10 eV": 0.262, "12 eV": 0.619, "15 eV": 1.88, "20 eV": 4.97, "30 eV": 9.82, "50 eV": 14.0, "70 eV": 15.0, "100 eV": 14.8, "200 eV": 11.9, "500 eV": 7.06, "1000 eV": 4.3}, "its_peak": {"eV": 78, "Å²": 15.1}, "BEB_rate_coefficient_for_Maxwellian_electrons_m³_per_s": {"kT = 2 eV": {"value": 4.1e-16, "with_the_methods'_highest_and_lowest_ionisation_energies": [4.1e-16, 4.6e-16]}, "kT = 3 eV": {"value": 2.9e-15, "with_the_methods'_highest_and_lowest_ionisation_energies": [2.9e-15, 3.1e-15]}, "kT = 5 eV": {"value": 1.9e-14, "with_the_methods'_highest_and_lowest_ionisation_energies": [1.9e-14, 1.9e-14]}, "kT = 10 eV": {"value": 9.9e-14, "with_the_methods'_highest_and_lowest_ionisation_energies": [9.9e-14, 1e-13]}}, "on_G₀W₀'s_levels": {"G₀W₀_levels_[binding_eV,kinetic_eV,electrons,make-up]": [[8.2, 32.1, 1, "31% Sn 5p, 27% O 2p"], [10.0, 56.0, 3, "75% O 2p"], [10.3, 49.5, 1, "64% O 2p"], [10.6, 51.7, 2, "66% O 2p"], [10.9, 41.0, 1, "44% O 2p, 27% C 2p"], [11.3, 39.5, 1, "36% O 2p, 33% C 2p"], [12.1, 40.0, 1, "34% C 2p, 30% O 2p"], [12.7, 39.5, 1, "35% C 2p, 28% O 2p"], [14.2, 34.4, 2, "50% C 2p, 30% H 1s"], [14.5, 26.0, 2, "58% C 2p, 36% H 1s"], [14.8, 34.6, 5, "47% C 2p, 24% H 1s"], [15.2, 34.1, 4, "44% C 2p, 27% O 2p"], [15.4, 36.7, 1, "40% C 2p, 34% O 2p"], [16.6, 33.6, 2, "37% O 2p, 27% C 2p"], [21.7, 42.9, 4, "38% C 2s, 33% H 1s"], [22.6, 32.6, 2, "50% C 2s, 36% H 1s"], [29.8, 69.3, 3, "65% O 2s"], [30.1, 68.1, 1, "65% O 2s"], [280.2, 435.6, 6, "99% C 1s", "DFT's"], [522.2, 793.9, 4, "100% O 1s", "DFT's"]], "BEB_cross_section_Å²": {"10 eV": 0.191, "12 eV": 0.958, "15 eV": 2.56, "20 eV": 6.4, "30 eV": 11.8, "50 eV": 16.3, "70 eV": 17.2, "100 eV": 16.8, "200 eV": 13.4, "500 eV": 7.87, "1000 eV": 4.77}, "its_peak": {"eV": 74, "Å²": 17.2}, "BEB_rate_coefficient_for_Maxwellian_electrons_m³_per_s": {"kT = 2 eV": 5.1e-16, "kT = 3 eV": 3.8e-15, "kT = 5 eV": 2.4e-14, "kT = 10 eV": 1.2e-13}, "agreement": "Its first level, at 8.24 eV, is 3% above ωB97M-V's vertical ionisation energy. Its peak is 14% above that on Hartree–Fock's levels, and its rate at kT = 3 eV is 30% above theirs."}, "in_ωB97M-V": {"dipole_moment_D": 1.3, "mean_polarisability_Å³": 13.9}, "atoms_in_ωB97X-D3(BJ)_Å": "Sn 0.000 0.000 0.000; C 1.230 -0.325 -1.726; H 1.341 -1.415 -1.827; H 2.215 0.143 -1.604; H 0.718 0.086 -2.607; C -0.014 -1.646 2.525; O 0.438 -1.516 1.195; H 0.336 -2.614 2.922; H 0.385 -0.851 3.183; H -1.117 -1.630 2.603; C -2.808 -1.004 0.130; O -1.821 -0.383 -0.668; H -3.103 -0.380 0.995; H -3.709 -1.166 -0.486; H -2.475 -1.986 0.513", "run_times": ["ωB97X-D3(BJ) relaxations of a neutral species, with its vibrations, and its single points in four functionals and with spin–orbit coupling, and its ions at that structure, its Hartree–Fock orbitals and its dipole in small fields, in PySCF (15 atoms): 1,089 s on 8 vCPUs (AMD EPYC).", "ωB97X-D3(BJ) single points of a neutral and its cation, with the neutral's Hartree–Fock orbitals and G0W0 levels, in PySCF (15 atoms): 162 s on 8 vCPUs (AMD EPYC)."]}